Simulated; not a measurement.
{"property": "adsorption energy", "adsorbate": "CH3F", "adsorbate_name": "fluoromethane", "adsorbate_formula": "CH3F", "surface": "amorphous SiO₂ with 4.1 OH per nm²", "series": ["Adsorption of the fluoromethanes on amorphous SiO₂ with 4.1 OH per nm², changing the number of F", "Adsorption of compounds of C on amorphous SiO₂ with 4.1 OH per nm², changing the ligands", "Adsorption of CH3F on hydroxylated amorphous oxides, changing the oxide", "Adsorption of CH3F on hydroxylated SiO₂, changing its form and face", "Adsorption of CH3F on the metals, nitrides and oxides that meet in selective deposition, changing the surface"], "definition": "The energy of the slab with one adsorbate, less those of the relaxed clean slab and the free adsorbate, so that a negative one means binding. It has no zero-point, thermal or spin–orbit term.", "method": "Plane-wave PAW DFT, with a dipole correction and Gaussian smearing of 0.01 eV, extrapolated to none. r²SCAN+rVV10 relaxed the slabs at a cutoff of 570 eV with the Γ point. rev-vdW-DF2, RPBE-D3, HSE06-D3 and ωB97M-V are self-consistent single points on those structures, at 510 eV (570 for ωB97M-V). D3 is the dftd3 library's, with zero damping for RPBE and Becke–Johnson damping for HSE06. The free adsorbate is in a box, at Γ. The DFT code's cutoffs are the middle of a smooth edge, and its single points have its search for lower electronic states. The slab's runs have no spin, and that with the adsorbate was tested for a magnetic state.", "slab": "The slab was cut from a glass that the learned potential PET-MAD-S 1.6 quenched from the melt, and that r²SCAN+rVV10 relaxed to zero stress. Its lower part is held, and the cut bonds there are capped with H or OH. That potential chose which silanols to condense, and annealed the top, and r²SCAN+rVV10 then chose among several forms. Its cell has 60 O, 29 Si and 12 H, and one adsorbate on one side, which is 0.69 per nm².", "search": "The learned potential PET-MAD with D3 proposed poses from 80 starts and 48 further moves. DFT took a few steps in 10 trials, and went on to relax 4. The search was for the whole molecule, and didn't look for its reactions, whose products may lie much lower. Starts were put in contact, so a barrier may lie between the gas and a structure here.", "known_errors": "Against 14 measured energies of small molecules on hydroxylated silica, r²SCAN+rVV10 failed our check. It missed them by 0.51 eV on average (95% of their mean), mostly binding too strongly, and changes between like cases by 0.30 eV (326%). The other methods' errors in the energies were 83% in rev-vdW-DF2, 78% in RPBE-D3, 101% in HSE06-D3 and 93% in ωB97M-V. All but one of those cases set a powder against the best site of a small patch of glass, which has deep hollows and strained Si. They leave out additions across a Si–O bond, by a rule made after the first results. On quartz, the one crystal, r²SCAN+rVV10's error was 5%. None of those adsorbates had F. In 76 adsorptions of molecules on silicon and, less often, its oxide and nitride, mostly weak ones, the mean differences from our values corrected to CCSD(T) were 8% (0.05 eV) for r²SCAN+rVV10, 10% for rev-vdW-DF2, 12% for ωB97M-V, 15% for RPBE-D3 and 17% for HSE06-D3. In 70 random cases, two searches that were at least as thorough as this one differed by over 0.05 eV in five (by up to 1.2 eV, or about 50%), and in a sixth only one of them found a minimum with the molecule whole. So a lower structure is missed in a few per cent or more. In 25 cases, 1.3 to 2 times the area moved the energy by 0.02 eV on average (1%), and 0.19 at most. In 27 cases on nine crystalline faces, a slab half as thick again moved it by 0.01 eV on average (1%) and 0.08 at most, but on rutile TiO₂(110) the thickness moved it by up to 0.3 eV (12%). ", "notes": ["This is one patch of 1.5 nm² of one glass, whose sites differ from each other and from other patches'. It has strained small rings, and hollows about 5 Å deep.", "The energies here count from a higher, metastable form."], "adsorption_energy_eV": {"r²SCAN+rVV10": -0.53, "rev-vdW-DF2": -0.5, "RPBE-D3": -0.5, "HSE06-D3": -0.52, "ωB97M-V": -0.52}, "agreement": "The 5 functionals agree on the sign. They span 0.03 eV, or 6% of r²SCAN+rVV10's value.", "log10_of_the_desorption_rate_per_s": {"about": "Only an estimate, which takes the binding energy for the barrier. Its prefactor of 1e15 per second is assumed, and could be off by two or three powers of ten. Each 0.1 eV of error in the energy is about another, and r²SCAN+rVV10 mostly binds too strongly, so the true rate is probably higher, and may lie outside the range. A reaction may come first.", "150 °C": {"r²SCAN+rVV10": 9, "range_over_the_functionals": [9, 9]}, "300 °C": {"r²SCAN+rVV10": 10, "range_over_the_functionals": [10, 11]}}, "in_r²SCAN+rVV10": {"geometry": {"about": "A bond here is a distance within 0.4 Å of the sum of two covalent radii, or 0.3 Å with H.", "binding": "No atom of it is within bonding distance of the surface. It accepts 2 hydrogen bonds.", "hydrogen_bonds_ang": [{"surface O–H···F": 1.86}, {"surface O–H···F": 1.98}], "height_of_its_lowest_C_over_the_outermost_O_ang": -0.54, "its_most_changed_bonds_free_and_adsorbed_ang": {"C–F": [[1.386, 1.423]], "C–H": [[1.091, 1.087], [1.09, 1.087], [1.09, 1.088]]}, "largest_move_in_the_slab_but_for_H_ang": {"O": 0.2}, "shortest_distance_to_its_periodic_images_ang": 10.21}, "parts_of_the_energy_eV": {"straining_the_slab": 0.11, "straining_the_adsorbate": 0.01, "joining_the_two_in_those_shapes": -0.65}, "rVV10's_term_within_the_whole_eV": -0.13, "bader_charges_e": {"net_on_the_adsorbate's_atoms": 0.01, "at_its_closest_bonds_before_and_after": {"surface H (which had bonds to 1 O)": [0.62, 0.65], "adsorbate F (which had bonds to 1 C)": [-0.67, -0.69]}}, "dipole_of_the_free_adsorbate_debye": 1.76, "shift_of_the_vacuum_level_on_adsorption_eV": 0.14, "vibrations": {"about": "Harmonic and unscaled. The slab is fixed. Modes against the surface are rough, and those under 100 cm⁻¹ aren't listed.", "free_per_cm": [3110, 3108, 3020, 1490, 1489, 1478, 1195, 1195, 1053], "adsorbed_per_cm": [3168, 3159, 3052, 1481, 1481, 1469, 1186, 1181, 952, 155, 102], "change_of_zero_point_energy_on_adsorption_eV": 0.03}, "other_relaxed_structures": [{"binding": "No atom of it is within bonding distance of the surface, and it has no ordinary hydrogen bond.", "energy_from_the_same_zero_eV": -0.35}], "structure": {"about": "In Å, from the slab's nearest atom, with z along the outward normal.", "cell_ang": [[12.048, 0.0, 0.0], [-0.184, 12.041, 0.0], [0.0, 0.0, 28.0]], "adsorbate": ["C 2.37 -2.00 -0.22", "H 2.79 -1.43 -1.05", "H 2.32 -3.06 -0.45", "H 2.91 -1.81 0.71", "F 1.03 -1.54 -0.04"], "nearest_atoms_of_the_slab": ["H 0.00 0.00 0.00", "H -0.23 -3.06 0.15", "O 1.89 -0.12 -3.21", "O -0.73 0.63 -0.04", "O -0.54 -3.92 -0.13", "O 2.14 -2.77 -3.64", "O 3.14 -5.10 -2.59", "Si 1.49 -1.37 -4.20", "O -1.13 -2.85 -2.47", "Si 2.20 -4.41 -3.73", "Si -1.53 -4.00 -1.40", "Si 1.37 1.44 -3.12"]}}, "orbital_levels_from_the_vacuum_eV": {"about": "A thin slab's edges differ from a thick crystal's, and may be those of either face. An empty level within 1.2 eV of the vacuum is left out.", "r²SCAN+rVV10": {"clean_slab_over_the_whole_zone": {"highest_filled": -8.15, "lowest_empty": -1.94}, "free_adsorbate": {"highest_filled": -8.42}, "with_the_adsorbate_on_the_mesh": {"highest_filled": -8.27, "lowest_empty": -2.06, "shares_of_those_on_the_adsorbate": [0.0, 0.04]}}, "HSE06": {"clean_slab_over_the_whole_zone": {"highest_filled": -9.09, "lowest_empty": -1.75}, "free_adsorbate": {"highest_filled": -9.49}, "with_the_adsorbate_on_the_mesh": {"highest_filled": -9.21, "lowest_empty": -1.84, "shares_of_those_on_the_adsorbate": [0.0, 0.04]}}}, "runs_below": "They are those on the slab with its adsorbate, and any that ran out of memory. The references' had like inputs, and are left out with their warnings. The first steps were stopped after six on purpose, which the DFT code can call a failure.", "run_times": ["search for poses with the learned potential PET-MAD-S 1.6.0 and D3 (106 atoms): 997 s on 16 vCPUs (Intel Xeon).", "r²SCAN+rVV10 first steps from several poses in the DFT code, 3 runs (106 atoms): 161 to 342 s each on 8 vCPUs (AMD EPYC).", "r²SCAN+rVV10 relaxation, 4 runs (106 atoms): 25 to 221 s each on 8 vCPUs (AMD EPYC).", "r²SCAN+rVV10 forces at displaced structures, for vibrations, in the DFT code (106 atoms): 643 s on 8 vCPUs (AMD EPYC).", "r²SCAN+rVV10 single point, 2 runs (106 atoms): 77 to 117 s each on 8 vCPUs (AMD EPYC).", "rev-vdW-DF2 and RPBE single points (106 atoms): 35 s on 8 vCPUs (AMD EPYC).", "HSE06 single point (106 atoms): 11 s on one H200.", "ωB97M-V single point (106 atoms): 15 s on one H200."]}